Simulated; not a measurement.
{"material": "amorphous Si₆₂Al₃₈ oxynitride with 10% N", "nominal_atomic_percent": {"Al": 13.95, "N": 6.33, "O": 56.96, "Si": 22.76}, "how_its_cells_were_made": "The learned potential PET-MAD-S 1.6 cooled 6 melts of about 99 atoms (starting temperature 4000 to 4400 K) at 87 to 97 K/ps, with its pressure corrected to DFT's, to 45% of their starting temperature, and then to 300 K in a few ps. VASP, in r²SCAN+rVV10 without spin, then relaxed each glass's atoms and volume at 0 K. Springs kept the hot anions from pairing. So fast a quench leaves more disorder than a real glass has, and the composition may really crystallise or unmix.", "cell": "Number 2 of 6. One cell's values scatter about the glass's.", "atoms_in_the_cell": {"Al": 14, "N": 6, "O": 58, "Si": 23}, "structure": {"method": "A learned potential's quench, last relaxed in r²SCAN+rVV10 by our DFT code.", "cubic_cell_side_angstrom": 10.85, "positions_angstrom": {"Al": [[1.1, 10.55, 10.15], [8.28, 8.19, 3.86], [5.48, 8.12, 4.12], [10.61, 9.33, 7.74], [6.55, 4.88, 0.6], [5.93, 3.63, 5.03], [7.64, 10.34, 7.55], [3.21, 7.76, 5.12], [0.77, 1.2, 1.93], [6.86, 7.09, 6.93], [0.13, 4.05, 1.67], [2.81, 3.47, 1.69], [0.44, 2.76, 6.85], [9.64, 0.0, 5.13]], "N": [[7.44, 3.58, 6.04], [6.91, 1.24, 7.54], [6.85, 8.68, 7.89], [4.17, 6.88, 3.88], [5.34, 6.18, 7.73], [3.52, 9.7, 0.97]], "O": [[1.51, 7.71, 5.31], [8.44, 3.22, 3.47], [8.66, 9.97, 3.71], [0.26, 1.24, 5.86], [9.88, 5.14, 2.41], [2.74, 0.45, 5.21], [1.23, 10.06, 7.16], [2.61, 10.35, 9.41], [9.95, 3.67, 5.84], [4.8, 2.88, 6.22], [1.66, 4.88, 1.12], [10.58, 6.76, 0.61], [8.62, 1.34, 5.2], [0.28, 2.33, 8.55], [2.11, 3.09, 6.62], [3.77, 4.06, 8.46], [6.44, 8.62, 2.71], [6.75, 8.13, 10.85], [10.35, 10.18, 9.35], [0.36, 9.98, 4.72], [8.36, 6.08, 6.96], [4.12, 9.25, 4.38], [5.98, 5.07, 4.13], [0.81, 9.52, 0.63], [10.35, 3.59, 0.12], [7.5, 1.04, 2.19], [5.28, 0.29, 5.67], [4.47, 0.52, 3.08], [0.02, 5.17, 7.47], [1.21, 2.85, 2.38], [9.1, 1.48, 10.11], [5.29, 5.12, 10.32], [3.41, 1.9, 1.1], [5.9, 6.21, 1.79], [0.09, 7.69, 8.09], [6.98, 7.81, 5.11], [4.07, 8.18, 6.59], [6.74, 3.41, 1.41], [8.36, 7.36, 2.13], [0.66, 1.27, 0.08], [9.92, 7.74, 4.25], [2.32, 7.39, 0.73], [5.29, 10.04, 9.8], [7.79, 10.24, 9.47], [8.95, 10.16, 0.94], [6.0, 2.42, 3.82], [10.11, 0.91, 2.69], [2.49, 6.45, 7.54], [9.24, 10.02, 6.75], [1.42, 8.41, 2.88], [1.28, 5.84, 9.62], [8.83, 3.6, 8.15], [6.3, 3.64, 8.52], [3.99, 4.43, 2.45], [3.99, 1.43, 7.85], [8.09, 5.68, 0.36], [2.0, 0.18, 2.5], [3.85, 8.01, 9.31]], "Si": [[5.33, 1.32, 6.91], [6.55, 9.06, 9.5], [4.85, 5.6, 3.12], [4.15, 10.84, 4.55], [8.77, 0.11, 2.37], [7.11, 2.55, 2.69], [8.63, 2.92, 5.04], [0.97, 6.36, 8.12], [3.79, 9.49, 10.07], [2.02, 8.85, 1.43], [1.27, 6.26, 0.3], [9.27, 6.15, 1.34], [3.46, 0.42, 1.8], [6.79, 7.59, 1.51], [1.33, 0.02, 5.81], [3.5, 2.93, 7.36], [5.21, 4.82, 8.75], [7.41, 2.92, 7.62], [9.3, 4.8, 7.09], [3.94, 7.21, 7.86], [9.08, 10.73, 10.28], [10.51, 2.33, 10.02], [0.54, 8.34, 4.22]]}}, "density": {"method": "The volume that VASP's r²SCAN+rVV10 gave after the learned potential's quench.", "known_error": "It was 4% from the measured density (root mean square) in 45 oxide glasses and dense films.", "g_per_cm3": 2.65}, "thermal_conductivity": {"method": "Calculated by the harmonic theory of Allen and Feldman, in r²SCAN+rVV10 without spin, by our plane-wave PAW DFT code. That relaxed the cell's atoms again at its volume, to 0.003 eV/Å, and found its force constants by perturbation theory, at 500 eV and Γ. They were interpolated to 4×4×4 wavevectors, with the long-ranged forces of the Born charges. A mode's diffusivity sums its couplings to the others by the heat flux, and we gave that sum's delta function a Gaussian's standard deviation of 1.5 meV, which is four spacings of the lower half of the modes. The modes have Bose–Einstein statistics, and the structure is frozen at every temperature. Anharmonicity, the long free paths of sound waves, any electrons' heat and a film's interfaces are left out.", "known_error": "It usually reads low, and it failed its check on films. For about 55 bulk oxide glasses at room temperature, it gave a median 0.8 of the measured value, and 0.65 to 1.1 for eight in ten. About a quarter of those were measured as diffusivities, which we multiplied by our own heat capacities. For 19 oxide and nitride films the median was 0.8 too, but that range was 0.5 to 1.6, and it predicted the changes between one laboratory's films no better than assuming none. In–Zn and In–Ga–Zn oxides read 0.45 to 0.75, and no oxide of Hf or Zr could be checked. Other temperatures are nearly unchecked, and the cold values can be much lower still, as Si₃N₄'s was at 100 K.", "at_300_k_w_per_m_k": 1.01, "along_x_y_and_z_at_300_k_w_per_m_k": [1.04, 1.01, 0.975], "by_temperature_w_per_m_k": {"100 K": 0.451, "150 K": 0.663, "200 K": 0.815, "250 K": 0.925, "300 K": 1.01, "400 K": 1.12, "500 K": 1.19, "600 K": 1.23}}, "dielectric_response": {"method": "Perturbation theory in r²SCAN+rVV10 by our DFT code, on a shifted 2×2×2 mesh, with the ions' part from the harmonic modes at Γ. One soft mode can dominate that part in a cell.", "known_error": "These weren't themselves checked against measurements. In 356 oxide cells both constants were a median 2% above those of a method in VASP, whose static constant erred by about 25% against measured oxides. That one was 1.6 to 1.8 times too high for five of nine films with much La or Zr, and only 0.4 to 0.6 of the four highest measured constants, those of Nb₂O₅, SrTa₂O₆, LaLuO₃ and a bismuth borate.", "electronic_dielectric_constant": 2.57, "static_dielectric_constant": 5.8, "mean_born_charges_e": {"Al": 2.72, "N": -1.99, "O": -1.71, "Si": 3.17}}, "run_times": ["r²SCAN+rVV10 relaxation, perturbation theory with a field and Allen–Feldman sums in our DFT code (101 atoms): 356 s on 16 vCPUs (AMD EPYC)."]}